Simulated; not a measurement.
{"formula": "Ba2HfF8", "space_group": "Pnma", "property": "relaxed structure and formation energy", "method": {"name": "r²SCAN", "program": "dft", "known_error": "On oxides and halides in our tests, it missed measured formation enthalpies by 0.07 eV per atom and volumes by 1% on average. Its competing phases and elements may have used any of our builds. Put on one zero, their energies agreed within 0.13 meV per atom in nine of ten, but about one magnetic run in fifty ended in another state."}, "notes": ["A learned potential took the relaxation's first steps, and DFT finished it. No distortion of lower symmetry was looked for, except any that an order of spins or orbitals brings, so the crystal may be unstable against one.", "The values with spin–orbit coupling rest on a further run, with no atom moved. All the others leave it out.", "The hull is built from a list of measured and predicted phases of these elements, in the same method. Most of those were relaxed by a learned potential and then loosely by DFT, which in a few left the potential's cell as it was.", "In our tests the cohesive energies of 22 transition metals missed by 0.4 eV per atom on average, and a compound carries its elements' errors in proportion.", "A label such as Ba1 counts that element's sites, in the structure's order.", "The formation energy is relative to bcc Ba, hcp Hf and F₂ molecules.", "Our list of phases has no other structure of this formula, so none was compared.", "The gap of a halide in r²SCAN is typically 25 to 35% too narrow, by our tests."], "structure": {"cell": {"a": 9.692, "b": 5.6, "c": 11.897}, "sites": [["Ba", "4c", 0.0542, 0.25, 0.1603], ["Ba", "4c", 0.1387, 0.25, 0.5587], ["Hf", "4c", 0.2578, 0.25, 0.8588], ["F", "4c", 0.3528, 0.25, 0.0249], ["F", "4c", 0.3642, 0.25, 0.6929], ["F", "8d", 0.0932, 0.0111, 0.3628], ["F", "8d", 0.1435, 0.0168, 0.9619], ["F", "8d", 0.1573, 0.0119, 0.7547]], "relaxed_in": "r²SCAN", "before_relaxation": {"source": "a guess, made by putting other elements into another crystal's structure, and relaxing or resizing it with learned potentials", "space_group": "Pnma", "cell": {"a": 9.721, "b": 5.612, "c": 11.889}, "sites": [["Ba", "4c", 0.0558, 0.25, 0.159], ["Ba", "4c", 0.1369, 0.25, 0.5585], ["Hf", "4c", 0.2571, 0.25, 0.8582], ["F", "4c", 0.3578, 0.25, 0.0227], ["F", "4c", 0.3601, 0.25, 0.6918], ["F", "8d", 0.0959, 0.0129, 0.3606], ["F", "8d", 0.1452, 0.018, 0.9638], ["F", "8d", 0.1535, 0.0124, 0.7558]]}}, "values": {"formation_energy_eV_per_atom": -4.232, "energy_above_hull_meV_per_atom": 0, "cohesive_energy_eV_per_atom": 5.82, "band_gap_eV": 7.66, "gap_is_direct": true, "least_direct_gap_eV": 7.66, "density_g_per_cm3": 6.23, "volume_Å3_per_atom": 14.67, "magnetic_order": "none", "formation_energy_with_spin_orbit_eV_per_atom": -4.23, "band_gap_with_spin_orbit_eV": 7.64, "least_direct_gap_with_spin_orbit_eV": 7.64, "dimensions_of_bonding": 3, "is_polar": false, "nearest_neighbours_Å": {"Hf–F": 2.06, "Ba–F": 2.69}, "neighbours": {"Ba1": "13 F (10 at 2.72 to 2.93 and 3 at 3.31 to 3.35 Å)", "Ba2": "12 F at 2.69 to 2.94 Å [BaF₁₂ cuboctahedron]", "Hf": "8 F at 2.06 to 2.23 Å", "F1": "1 Hf at 2.18 Å and 4 Ba (2 at 2.83, 1 at 2.94 and 1 at 3.31 Å)", "F2, F3 and F4": "1 Hf at 2.06 to 2.23 Å and 3 Ba at 2.71 to 2.93 Å", "F5": "1 Hf at 2.06 Å and 3 Ba (1 at 2.69, 1 at 2.72 and 1 at 3.35 Å)"}, "shortest_distances_of_other_pairs_Å": {"Ba–Hf": 3.75}, "lowest_mixture_of_other_formulas": [{"formula": "Ba3HfF10", "space_group": "Cmcm", "share_of_atoms": 0.636, "formation_energy_eV_per_atom": -4.217, "structure_is_by_analogy": true}, {"formula": "BaHfF6", "space_group": "P2_1/c", "share_of_atoms": 0.364, "formation_energy_eV_per_atom": -4.192, "structure_is_by_analogy": true}], "energy_above_that_mixture_meV_per_atom": -24}, "notes_on_the_results": {"notes": ["Through its 13 F, Ba1 shares faces with 2 Ba and 3 Hf, edges with 8 Ba and 2 Hf, and corners with 3 Ba. Through its 12 F, Ba2 shares faces with 4 Ba and 4 Hf, edges with 4 Ba, and corners with 3 Ba. Through its 8 F, Hf shares faces with 7 Ba, and edges with 2 Ba.", "The relaxed crystal is itself among the listed phases, one built by analogy with a form of Ba₂ZrF₈.", "No moments survive from a start with parallel spins.", "The band gap is direct, at Γ. The valence bands are as high at a point near k = (0, 0, 0.28), to within 0.01 eV. Here k is in the reciprocal axes of the conventional cell."]}, "run_times": {"relaxation_and_ground_state": ["The learned potential PET-MAD, first guess at the structure, which DFT may not use (44 atoms): 10 s on 4 vCPUs (Intel Xeon).", "r²SCAN single point, 2 runs (44 atoms): 16 s (16 k-points, spin-polarised) and 19 s (60 k-points) on 16 vCPUs (AMD EPYC).", "r²SCAN single point (44 atoms, 12 k-points): 19 s on 4 vCPUs (AMD EPYC).", "r²SCAN relaxation (44 atoms, 16 k-points, 5 steps): 23 s on 16 vCPUs (AMD EPYC).", "r²SCAN single point with band energies, 2 runs (44 atoms, 16 k-points): 13 s (bands at 21 k-points) and 33 s (bands at 54 k-points) on 16 vCPUs (AMD EPYC).", "r²SCAN+SOC single point with band energies (44 atoms, 12 k-points, bands at 16 k-points): 46 s on 16 vCPUs (AMD EPYC).", "Together these used 42 vCPU-minutes."]}}